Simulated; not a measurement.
{"series": "A free film of polar orthorhombic (Pca2₁) ZrO2 with (101) faces, at its crystal's own lattice, with 1 × (OH⁻ added on the polarisation's positive face and H⁺ added on its negative one) in the cell", "what_changes": "the thickness", "about": "These values are gathered from the members' own records, and the series may have further members that aren't given here. A pair of members is compared in the methods that have both. The methods disagree on it if two put it in opposite orders, each by more than any stated margin, and it's otherwise too close to tell if one is within that margin. Signs are counted likewise. A percentage is null where the mean size is within the margin. Agreement between methods doesn't show that they're right.", "quantities": [{"quantity": "the mean surface energy of its two faces, against free H2O at 0 K, in J/m²", "methods_and_checks": ["Single points, in VASP unless another code is named, on r²SCAN+rVV10 structures that the learned potential PET-MAD searched, at 0 K with static nuclei. One-shot HSE06 is HSE06's energy and levels on r²SCAN+rVV10's orbitals, without self-consistency. It hasn't been checked against measurements. A search with twice the effort, from another seed, found a lower form, by over 0.02 J/m², in 3 of 34 films with an ending or moved ions that keep their phase. The largest gain was 0.09 J/m², or 8% of their mean surface energy. The records give the forms so found, but a film with no such start may have missed as much."], "members": [{"member": "4 layers", "note": "The bare film that its change counts from is only metastable, 0.19 J/m² over one that has left the phase, in r²SCAN+rVV10.", "r²SCAN+rVV10": 1.372, "r²SCAN": 1.181, "PBEsol": 1.12, "LDA": 1.277, "one-shot HSE06": 1.127, "HSE06": 1.126}, {"member": "6 layers", "note": "The bare film that its change counts from is only metastable, 0.08 J/m² over one that has left the phase, in r²SCAN+rVV10.", "r²SCAN+rVV10": 1.399, "r²SCAN": 1.204, "PBEsol": 1.146, "LDA": 1.308, "one-shot HSE06": 1.156, "HSE06": 1.155}, {"member": "8 layers", "note": "The bare film that its change counts from is only metastable, 0.24 J/m² over one that has left the phase, in r²SCAN+rVV10.", "r²SCAN+rVV10": 1.398, "r²SCAN": 1.201, "PBEsol": 1.144, "LDA": 1.307, "one-shot HSE06": 1.155, "HSE06": 1.154}, {"member": "12 layers", "r²SCAN+rVV10": 1.399, "r²SCAN": 1.202, "PBEsol": 1.144, "LDA": 1.306, "one-shot HSE06": 1.158}], "agreement": {"margin": 0.02, "all methods": {"on_each_member's_sign": {"agree": 4, "disagree": 0}, "on_each_pair's_order": {"agree": 2, "disagree": 0, "too_close_to_tell": 4}}, "r²SCAN against r²SCAN+rVV10": {"on_each_member's_sign": {"agree": 4, "disagree": 0}, "on_each_pair's_order": {"agree": 2, "disagree": 0, "too_close_to_tell": 4}, "mean_difference": -0.195, "mean_absolute_difference_as_percent_of_the_mean_size": 14.0, "mean_absolute_difference_in_changes_between_members_as_percent_of_their_mean_size": null}, "PBEsol against r²SCAN+rVV10": {"on_each_member's_sign": {"agree": 4, "disagree": 0}, "on_each_pair's_order": {"agree": 3, "disagree": 0, "too_close_to_tell": 3}, "mean_difference": -0.254, "mean_absolute_difference_as_percent_of_the_mean_size": 18.2, "mean_absolute_difference_in_changes_between_members_as_percent_of_their_mean_size": null}, "LDA against r²SCAN+rVV10": {"on_each_member's_sign": {"agree": 4, "disagree": 0}, "on_each_pair's_order": {"agree": 3, "disagree": 0, "too_close_to_tell": 3}, "mean_difference": -0.0925, "mean_absolute_difference_as_percent_of_the_mean_size": 6.6, "mean_absolute_difference_in_changes_between_members_as_percent_of_their_mean_size": null}, "one-shot HSE06 against r²SCAN+rVV10": {"on_each_member's_sign": {"agree": 4, "disagree": 0}, "on_each_pair's_order": {"agree": 3, "disagree": 0, "too_close_to_tell": 3}, "mean_difference": -0.243, "mean_absolute_difference_as_percent_of_the_mean_size": 17.5, "mean_absolute_difference_in_changes_between_members_as_percent_of_their_mean_size": null}, "HSE06 against r²SCAN+rVV10": {"on_each_member's_sign": {"agree": 3, "disagree": 0}, "on_each_pair's_order": {"agree": 2, "disagree": 0, "too_close_to_tell": 1}, "mean_difference": -0.245, "mean_absolute_difference_as_percent_of_the_mean_size": 17.6, "mean_absolute_difference_in_changes_between_members_as_percent_of_their_mean_size": null}}}, {"quantity": "the film's energy over the compound's usual crystal, against free H2O at 0 K, in meV per cation", "methods_and_checks": ["Single points, in VASP unless another code is named, on r²SCAN+rVV10 structures that the learned potential PET-MAD searched, at 0 K with static nuclei. One-shot HSE06 is HSE06's energy and levels on r²SCAN+rVV10's orbitals, without self-consistency. It hasn't been checked against measurements. A search with twice the effort, from another seed, found a lower form, by over 0.02 J/m², in 3 of 34 films with an ending or moved ions that keep their phase. The largest gain was 0.09 J/m², or 8% of their mean surface energy. The records give the forms so found, but a film with no such start may have missed as much."], "members": [{"member": "4 layers", "note": "The bare film that its change counts from is only metastable, 0.19 J/m² over one that has left the phase, in r²SCAN+rVV10.", "r²SCAN+rVV10": 828.9, "r²SCAN": 733.4, "PBEsol": 700.6, "LDA": 779.2, "one-shot HSE06": 714.6, "HSE06": 714.1}, {"member": "6 layers", "note": "The bare film that its change counts from is only metastable, 0.08 J/m² over one that has left the phase, in r²SCAN+rVV10.", "r²SCAN+rVV10": 574.6, "r²SCAN": 514.2, "PBEsol": 494.3, "LDA": 544.7, "one-shot HSE06": 508.3, "HSE06": 508.1}, {"member": "8 layers", "note": "The bare film that its change counts from is only metastable, 0.24 J/m² over one that has left the phase, in r²SCAN+rVV10.", "r²SCAN+rVV10": 439.1, "r²SCAN": 397.3, "PBEsol": 383.1, "LDA": 418.2, "one-shot HSE06": 396.5, "HSE06": 396.5}, {"member": "12 layers", "r²SCAN+rVV10": 304.6, "r²SCAN": 281.8, "PBEsol": 272.9, "LDA": 292.0, "one-shot HSE06": 285.7}], "agreement": {"margin": 3.0, "all methods": {"on_each_member's_sign": {"agree": 4, "disagree": 0}, "on_each_pair's_order": {"agree": 6, "disagree": 0}}, "r²SCAN against r²SCAN+rVV10": {"on_each_member's_sign": {"agree": 4, "disagree": 0}, "on_each_pair's_order": {"agree": 6, "disagree": 0}, "mean_difference": -55.1, "mean_absolute_difference_as_percent_of_the_mean_size": 10.3, "mean_absolute_difference_in_changes_between_members_as_percent_of_their_mean_size": 13.9}, "PBEsol against r²SCAN+rVV10": {"on_each_member's_sign": {"agree": 4, "disagree": 0}, "on_each_pair's_order": {"agree": 6, "disagree": 0}, "mean_difference": -74.1, "mean_absolute_difference_as_percent_of_the_mean_size": 13.8, "mean_absolute_difference_in_changes_between_members_as_percent_of_their_mean_size": 18.4}, "LDA against r²SCAN+rVV10": {"on_each_member's_sign": {"agree": 4, "disagree": 0}, "on_each_pair's_order": {"agree": 6, "disagree": 0}, "mean_difference": -28.3, "mean_absolute_difference_as_percent_of_the_mean_size": 5.3, "mean_absolute_difference_in_changes_between_members_as_percent_of_their_mean_size": 7.0}, "one-shot HSE06 against r²SCAN+rVV10": {"on_each_member's_sign": {"agree": 4, "disagree": 0}, "on_each_pair's_order": {"agree": 6, "disagree": 0}, "mean_difference": -60.5, "mean_absolute_difference_as_percent_of_the_mean_size": 11.3, "mean_absolute_difference_in_changes_between_members_as_percent_of_their_mean_size": 18.1}, "HSE06 against r²SCAN+rVV10": {"on_each_member's_sign": {"agree": 3, "disagree": 0}, "on_each_pair's_order": {"agree": 3, "disagree": 0}, "mean_difference": -74.6, "mean_absolute_difference_as_percent_of_the_mean_size": 12.2, "mean_absolute_difference_in_changes_between_members_as_percent_of_their_mean_size": 18.5}}}, {"quantity": "the film's gap, in eV", "methods_and_checks": ["Single points, in VASP unless another code is named, on r²SCAN+rVV10 structures that the learned potential PET-MAD searched, at 0 K with static nuclei. One-shot HSE06 is HSE06's energy and levels on r²SCAN+rVV10's orbitals, without self-consistency. The crystals' ionisation energies in HSE06, one-shot or self-consistent, against 9 from photoemission on oxides and GaN: 7% off on average (our mark is 10%), and 3 are too large in size; the changes between them are 71% off (mark 50%), and 24 of 27 go the right way. This missed our marks. A search with twice the effort, from another seed, found a lower form, by over 0.02 J/m², in 3 of 34 films with an ending or moved ions that keep their phase. The largest gain was 0.09 J/m², or 8% of their mean surface energy. The records give the forms so found, but a film with no such start may have missed as much. With hydrogen on the faces, the levels depend on which of several nearly tied arrangements is lowest. In 33 of our first 94 watered films with several forms, those within 0.1 eV of each other differed by over 0.5 eV in the vacuum's step, and by up to 1.9 eV, or 30% of an ionisation energy. One-shot gaps are wider than self-consistent ones by 10% in TiO2, 32% in CeO2, and within 5% of them in our other compounds that had both."], "members": [{"member": "4 layers", "note": "The bare film that its change counts from is only metastable, 0.19 J/m² over one that has left the phase, in r²SCAN+rVV10.", "r²SCAN+rVV10": 4.13, "one-shot HSE06": 5.32, "HSE06": 5.22}, {"member": "6 layers", "note": "The bare film that its change counts from is only metastable, 0.08 J/m² over one that has left the phase, in r²SCAN+rVV10.", "r²SCAN+rVV10": 4.1, "one-shot HSE06": 5.29, "HSE06": 5.17}, {"member": "8 layers", "note": "The bare film that its change counts from is only metastable, 0.24 J/m² over one that has left the phase, in r²SCAN+rVV10.", "r²SCAN+rVV10": 4.11, "one-shot HSE06": 5.3, "HSE06": 5.17}, {"member": "12 layers", "r²SCAN+rVV10": 4.0, "one-shot HSE06": 5.17}], "agreement": {"margin": 0.05, "all methods": {"on_each_member's_sign": {"agree": 4, "disagree": 0}, "on_each_pair's_order": {"agree": 3, "disagree": 0, "too_close_to_tell": 3}}, "one-shot HSE06 against r²SCAN+rVV10": {"on_each_member's_sign": {"agree": 4, "disagree": 0}, "on_each_pair's_order": {"agree": 3, "disagree": 0, "too_close_to_tell": 3}, "mean_difference": 1.19, "mean_absolute_difference_as_percent_of_the_mean_size": 29.0, "mean_absolute_difference_in_changes_between_members_as_percent_of_their_mean_size": 15.0}, "HSE06 against r²SCAN+rVV10": {"on_each_member's_sign": {"agree": 3, "disagree": 0}, "on_each_pair's_order": {"agree": 0, "disagree": 0, "too_close_to_tell": 3}, "mean_difference": 1.07, "mean_absolute_difference_as_percent_of_the_mean_size": 26.1, "mean_absolute_difference_in_changes_between_members_as_percent_of_their_mean_size": null}}}, {"quantity": "the crystal's ionisation energy through the film's faces, as their mean, in eV", "methods_and_checks": ["Single points, in VASP unless another code is named, on r²SCAN+rVV10 structures that the learned potential PET-MAD searched, at 0 K with static nuclei. One-shot HSE06 is HSE06's energy and levels on r²SCAN+rVV10's orbitals, without self-consistency. The crystals' ionisation energies in HSE06, one-shot or self-consistent, against 9 from photoemission on oxides and GaN: 7% off on average (our mark is 10%), and 3 are too large in size; the changes between them are 71% off (mark 50%), and 24 of 27 go the right way. This missed our marks. A search with twice the effort, from another seed, found a lower form, by over 0.02 J/m², in 3 of 34 films with an ending or moved ions that keep their phase. The largest gain was 0.09 J/m², or 8% of their mean surface energy. The records give the forms so found, but a film with no such start may have missed as much. With hydrogen on the faces, the levels depend on which of several nearly tied arrangements is lowest. In 33 of our first 94 watered films with several forms, those within 0.1 eV of each other differed by over 0.5 eV in the vacuum's step, and by up to 1.9 eV, or 30% of an ionisation energy. One-shot gaps are wider than self-consistent ones by 10% in TiO2, 32% in CeO2, and within 5% of them in our other compounds that had both."], "members": [{"member": "4 layers", "note": "The bare film that its change counts from is only metastable, 0.19 J/m² over one that has left the phase, in r²SCAN+rVV10.", "r²SCAN+rVV10": 6.45, "one-shot HSE06": 7.2, "HSE06": 7.15}, {"member": "6 layers", "note": "The bare film that its change counts from is only metastable, 0.08 J/m² over one that has left the phase, in r²SCAN+rVV10.", "r²SCAN+rVV10": 6.27, "one-shot HSE06": 7.01, "HSE06": 6.94}, {"member": "8 layers", "note": "The bare film that its change counts from is only metastable, 0.24 J/m² over one that has left the phase, in r²SCAN+rVV10.", "r²SCAN+rVV10": 6.21, "one-shot HSE06": 6.96, "HSE06": 6.88}, {"member": "12 layers", "r²SCAN+rVV10": 6.12, "one-shot HSE06": 6.87}], "agreement": {"margin": 0.05, "all methods": {"on_each_member's_sign": {"agree": 4, "disagree": 0}, "on_each_pair's_order": {"agree": 5, "disagree": 0, "too_close_to_tell": 1}}, "one-shot HSE06 against r²SCAN+rVV10": {"on_each_member's_sign": {"agree": 4, "disagree": 0}, "on_each_pair's_order": {"agree": 5, "disagree": 0, "too_close_to_tell": 1}, "mean_difference": 0.748, "mean_absolute_difference_as_percent_of_the_mean_size": 11.9, "mean_absolute_difference_in_changes_between_members_as_percent_of_their_mean_size": 2.9}, "HSE06 against r²SCAN+rVV10": {"on_each_member's_sign": {"agree": 3, "disagree": 0}, "on_each_pair's_order": {"agree": 3, "disagree": 0}, "mean_difference": 0.68, "mean_absolute_difference_as_percent_of_the_mean_size": 10.8, "mean_absolute_difference_in_changes_between_members_as_percent_of_their_mean_size": 12.5}}}, {"quantity": "the energy of the change from the bare film, against free H2O at 0 K, in eV for each pair of charges", "methods_and_checks": ["Single points, in VASP unless another code is named, on r²SCAN+rVV10 structures that the learned potential PET-MAD searched, at 0 K with static nuclei. One-shot HSE06 is HSE06's energy and levels on r²SCAN+rVV10's orbitals, without self-consistency. It hasn't been checked against measurements. A search with twice the effort, from another seed, found a lower form, by over 0.02 J/m², in 3 of 34 films with an ending or moved ions that keep their phase. The largest gain was 0.09 J/m², or 8% of their mean surface energy. The records give the forms so found, but a film with no such start may have missed as much."], "members": [{"member": "4 layers", "note": "The bare film that its change counts from is only metastable, 0.19 J/m² over one that has left the phase, in r²SCAN+rVV10.", "r²SCAN+rVV10": -2.761, "r²SCAN": -2.593, "PBEsol": -2.308, "LDA": -2.562, "one-shot HSE06": -2.283, "HSE06": -2.277}, {"member": "6 layers", "note": "The bare film that its change counts from is only metastable, 0.08 J/m² over one that has left the phase, in r²SCAN+rVV10.", "r²SCAN+rVV10": -3.028, "r²SCAN": -2.834, "PBEsol": -2.565, "LDA": -2.836, "one-shot HSE06": -2.477, "HSE06": -2.469}, {"member": "8 layers", "note": "The bare film that its change counts from is only metastable, 0.24 J/m² over one that has left the phase, in r²SCAN+rVV10.", "r²SCAN+rVV10": -3.451, "r²SCAN": -3.243, "PBEsol": -2.963, "LDA": -3.314, "one-shot HSE06": -2.894, "HSE06": -2.89}], "agreement": {"margin": 0.03, "all methods": {"on_each_member's_sign": {"agree": 3, "disagree": 0}, "on_each_pair's_order": {"agree": 3, "disagree": 0}}, "r²SCAN against r²SCAN+rVV10": {"on_each_member's_sign": {"agree": 3, "disagree": 0}, "on_each_pair's_order": {"agree": 3, "disagree": 0}, "mean_difference": 0.19, "mean_absolute_difference_as_percent_of_the_mean_size": 6.2, "mean_absolute_difference_in_changes_between_members_as_percent_of_their_mean_size": 5.8}, "PBEsol against r²SCAN+rVV10": {"on_each_member's_sign": {"agree": 3, "disagree": 0}, "on_each_pair's_order": {"agree": 3, "disagree": 0}, "mean_difference": 0.468, "mean_absolute_difference_as_percent_of_the_mean_size": 15.2, "mean_absolute_difference_in_changes_between_members_as_percent_of_their_mean_size": 5.1}, "LDA against r²SCAN+rVV10": {"on_each_member's_sign": {"agree": 3, "disagree": 0}, "on_each_pair's_order": {"agree": 3, "disagree": 0}, "mean_difference": 0.176, "mean_absolute_difference_as_percent_of_the_mean_size": 5.7, "mean_absolute_difference_in_changes_between_members_as_percent_of_their_mean_size": 9.0}, "one-shot HSE06 against r²SCAN+rVV10": {"on_each_member's_sign": {"agree": 3, "disagree": 0}, "on_each_pair's_order": {"agree": 3, "disagree": 0}, "mean_difference": 0.529, "mean_absolute_difference_as_percent_of_the_mean_size": 17.2, "mean_absolute_difference_in_changes_between_members_as_percent_of_their_mean_size": 11.4}, "HSE06 against r²SCAN+rVV10": {"on_each_member's_sign": {"agree": 3, "disagree": 0}, "on_each_pair's_order": {"agree": 3, "disagree": 0}, "mean_difference": 0.535, "mean_absolute_difference_as_percent_of_the_mean_size": 17.4, "mean_absolute_difference_in_changes_between_members_as_percent_of_their_mean_size": 11.2}}}, {"quantity": "the mean surface stress, in N/m", "methods_and_checks": ["Single points, in VASP unless another code is named, on r²SCAN+rVV10 structures that the learned potential PET-MAD searched, at 0 K with static nuclei. One-shot HSE06 is HSE06's energy and levels on r²SCAN+rVV10's orbitals, without self-consistency. It hasn't been checked against measurements. A search with twice the effort, from another seed, found a lower form, by over 0.02 J/m², in 3 of 34 films with an ending or moved ions that keep their phase. The largest gain was 0.09 J/m², or 8% of their mean surface energy. The records give the forms so found, but a film with no such start may have missed as much."], "members": [{"member": "4 layers", "note": "The bare film that its change counts from is only metastable, 0.19 J/m² over one that has left the phase, in r²SCAN+rVV10.", "r²SCAN+rVV10": 2.39}, {"member": "6 layers", "note": "The bare film that its change counts from is only metastable, 0.08 J/m² over one that has left the phase, in r²SCAN+rVV10.", "r²SCAN+rVV10": 2.77}, {"member": "8 layers", "note": "The bare film that its change counts from is only metastable, 0.24 J/m² over one that has left the phase, in r²SCAN+rVV10.", "r²SCAN+rVV10": 2.88}, {"member": "12 layers", "r²SCAN+rVV10": 2.91}]}, {"quantity": "the vacuum's level beside the polarisation's negative face, over that beside its positive one, in eV", "methods_and_checks": ["Single points, in VASP unless another code is named, on r²SCAN+rVV10 structures that the learned potential PET-MAD searched, at 0 K with static nuclei. One-shot HSE06 is HSE06's energy and levels on r²SCAN+rVV10's orbitals, without self-consistency. It hasn't been checked against measurements. A search with twice the effort, from another seed, found a lower form, by over 0.02 J/m², in 3 of 34 films with an ending or moved ions that keep their phase. The largest gain was 0.09 J/m², or 8% of their mean surface energy. The records give the forms so found, but a film with no such start may have missed as much. With hydrogen on the faces, the levels depend on which of several nearly tied arrangements is lowest. In 33 of our first 94 watered films with several forms, those within 0.1 eV of each other differed by over 0.5 eV in the vacuum's step, and by up to 1.9 eV, or 30% of an ionisation energy."], "members": [{"member": "4 layers", "note": "The bare film that its change counts from is only metastable, 0.19 J/m² over one that has left the phase, in r²SCAN+rVV10.", "r²SCAN+rVV10": 0.2, "r²SCAN": 0.19, "PBEsol": 0.19, "LDA": 0.22}, {"member": "6 layers", "note": "The bare film that its change counts from is only metastable, 0.08 J/m² over one that has left the phase, in r²SCAN+rVV10.", "r²SCAN+rVV10": 0.01, "r²SCAN": 0.01, "PBEsol": 0.03, "LDA": 0.05}, {"member": "8 layers", "note": "The bare film that its change counts from is only metastable, 0.24 J/m² over one that has left the phase, in r²SCAN+rVV10.", "r²SCAN+rVV10": -0.05, "r²SCAN": -0.06, "PBEsol": -0.02, "LDA": 0.0}, {"member": "12 layers", "r²SCAN+rVV10": -0.21, "r²SCAN": -0.22, "PBEsol": -0.16, "LDA": -0.13}], "agreement": {"margin": 0.05, "all methods": {"on_each_member's_sign": {"agree": 2, "disagree": 0, "too_close_to_tell": 2}, "on_each_pair's_order": {"agree": 5, "disagree": 0, "too_close_to_tell": 1}}, "r²SCAN against r²SCAN+rVV10": {"on_each_member's_sign": {"agree": 2, "disagree": 0, "too_close_to_tell": 2}, "on_each_pair's_order": {"agree": 6, "disagree": 0}, "mean_difference": -0.0075, "mean_absolute_difference_as_percent_of_the_mean_size": 6.4, "mean_absolute_difference_in_changes_between_members_as_percent_of_their_mean_size": 2.3}, "PBEsol against r²SCAN+rVV10": {"on_each_member's_sign": {"agree": 2, "disagree": 0, "too_close_to_tell": 2}, "on_each_pair's_order": {"agree": 5, "disagree": 0, "too_close_to_tell": 1}, "mean_difference": 0.0225, "mean_absolute_difference_as_percent_of_the_mean_size": 23.4, "mean_absolute_difference_in_changes_between_members_as_percent_of_their_mean_size": 14.7}, "LDA against r²SCAN+rVV10": {"on_each_member's_sign": {"agree": 2, "disagree": 0, "too_close_to_tell": 2}, "on_each_pair's_order": {"agree": 5, "disagree": 0, "too_close_to_tell": 1}, "mean_difference": 0.0475, "mean_absolute_difference_as_percent_of_the_mean_size": 40.4, "mean_absolute_difference_in_changes_between_members_as_percent_of_their_mean_size": 14.7}}}, {"quantity": "the polar shift in the film's middle, as a percentage of the crystal's", "methods_and_checks": ["Single points, in VASP unless another code is named, on r²SCAN+rVV10 structures that the learned potential PET-MAD searched, at 0 K with static nuclei. One-shot HSE06 is HSE06's energy and levels on r²SCAN+rVV10's orbitals, without self-consistency. It hasn't been checked against measurements. A search with twice the effort, from another seed, found a lower form, by over 0.02 J/m², in 3 of 34 films with an ending or moved ions that keep their phase. The largest gain was 0.09 J/m², or 8% of their mean surface energy. The records give the forms so found, but a film with no such start may have missed as much. With hydrogen on the faces, the levels depend on which of several nearly tied arrangements is lowest. In 33 of our first 94 watered films with several forms, those within 0.1 eV of each other differed by over 0.5 eV in the vacuum's step, and by up to 1.9 eV, or 30% of an ionisation energy."], "members": [{"member": "4 layers", "note": "The bare film that its change counts from is only metastable, 0.19 J/m² over one that has left the phase, in r²SCAN+rVV10.", "r²SCAN+rVV10": 126.0}, {"member": "6 layers", "note": "The bare film that its change counts from is only metastable, 0.08 J/m² over one that has left the phase, in r²SCAN+rVV10.", "r²SCAN+rVV10": 119.0}, {"member": "8 layers", "note": "The bare film that its change counts from is only metastable, 0.24 J/m² over one that has left the phase, in r²SCAN+rVV10.", "r²SCAN+rVV10": 113.0}, {"member": "12 layers", "r²SCAN+rVV10": 106.0}]}]}